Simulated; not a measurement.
{"series": "A molecule breaks one of its bonds on a bare surface (the surface: bare cubic TaN(100), distorted)", "what_changes": "the etchant", "about": "These values are gathered from the members' own records, and the series may have further members that aren't given here. A pair of members is compared in the methods that have both. The methods disagree on it if two put it in opposite orders, each by more than any stated margin, and it's otherwise too close to tell if one is within that margin. Signs are counted likewise. A percentage is null where the mean size is within the margin. Agreement between methods doesn't show that they're right.", "quantities": [{"quantity": "the barrier from the lowest earlier minimum on the surface to the saddle, in eV", "methods_and_checks": ["Plane-wave PAW DFT on slabs in the DFT code, with no zero-point terms. A learned potential proposed the structures, r²SCAN+rVV10 converged them, and any other method is a single point on those. This sort of step hasn't been checked against measurements. Where 17 saddles from the same search were set against experiments, mostly for small molecules on silicon and metals, r²SCAN+rVV10's energy from the gas was off by 0.38 eV on average (70% of their mean size), and too low in 16. In a related check of 14 measured bonds of H, O, Cl and I atoms to metals, r²SCAN+rVV10 overbound by a mean 12% (28% in the four with a halogen), where RPBE erred by 5%. RPBE has no dispersion term, so can put a state that dispersion binds, as it does a large adsorbed molecule, far too high. The methods' agreement is therefore also counted without it."], "members": [{"member": "CCl₄", "note": "A path with no barrier was found. "}, {"member": "CH₃Cl", "note": "Its own record lists a doubt. Only the Cl meets the surface at the saddle. The CH₃ then lands on Ta77, and Ta70 takes no part.", "r²SCAN+rVV10": 0.3, "rev-vdW-DF2": 0.3, "RPBE": 0.28}, {"member": "CH₃F", "note": "Its own record lists a doubt.", "r²SCAN+rVV10": 0.51, "rev-vdW-DF2": 0.45, "RPBE": 0.44}, {"member": "ClF₃", "note": "A path with no barrier was found."}, {"member": "Cl₂", "note": "A path with no barrier was found."}, {"member": "O₂", "note": "A path with no barrier was found."}, {"member": "O₃", "note": "A path with no barrier was found."}, {"member": "XeF₂", "note": "A path with no barrier was found."}], "agreement": {"margin": 0.03, "all methods but RPBE": {"on_each_member's_sign": {"agree": 2, "disagree": 0}, "on_each_pair's_order": {"agree": 1, "disagree": 0}}, "all methods": {"on_each_member's_sign": {"agree": 2, "disagree": 0}, "on_each_pair's_order": {"agree": 1, "disagree": 0}}, "rev-vdW-DF2 against r²SCAN+rVV10": {"on_each_member's_sign": {"agree": 2, "disagree": 0}, "on_each_pair's_order": {"agree": 1, "disagree": 0}, "mean_difference": -0.03, "mean_absolute_difference_as_percent_of_the_mean_size": 7.4, "mean_absolute_difference_in_changes_between_members_as_percent_of_their_mean_size": 28.6}, "RPBE against r²SCAN+rVV10": {"on_each_member's_sign": {"agree": 2, "disagree": 0}, "on_each_pair's_order": {"agree": 1, "disagree": 0}, "mean_difference": -0.045, "mean_absolute_difference_as_percent_of_the_mean_size": 11.1, "mean_absolute_difference_in_changes_between_members_as_percent_of_their_mean_size": 23.8}}}, {"quantity": "the largest rise on the whole way from the reactants to the products, any desorption included, in eV", "methods_and_checks": ["Plane-wave PAW DFT on slabs in the DFT code, with no zero-point terms. A learned potential proposed the structures, r²SCAN+rVV10 converged them, and any other method is a single point on those. This sort of step hasn't been checked against measurements. Where 17 saddles from the same search were set against experiments, mostly for small molecules on silicon and metals, r²SCAN+rVV10's energy from the gas was off by 0.38 eV on average (70% of their mean size), and too low in 16. In a related check of 14 measured bonds of H, O, Cl and I atoms to metals, r²SCAN+rVV10 overbound by a mean 12% (28% in the four with a halogen), where RPBE erred by 5%. RPBE has no dispersion term, so can put a state that dispersion binds, as it does a large adsorbed molecule, far too high. The methods' agreement is therefore also counted without it."], "members": [{"member": "CCl₄", "note": "No saddle was found. Its own record lists a doubt. ", "r²SCAN+rVV10": 0.0}, {"member": "CH₃Cl", "note": "Its own record lists a doubt. Only the Cl meets the surface at the saddle. The CH₃ then lands on Ta77, and Ta70 takes no part.", "r²SCAN+rVV10": 0.3, "rev-vdW-DF2": 0.3, "RPBE": 0.77}, {"member": "CH₃F", "note": "Its own record lists a doubt.", "r²SCAN+rVV10": 0.51, "rev-vdW-DF2": 0.45, "RPBE": 0.84}, {"member": "ClF₃", "note": "No saddle was found. Its own record lists a doubt.", "r²SCAN+rVV10": 0.0}, {"member": "Cl₂", "note": "No saddle was found. Its own record lists a doubt. Its path starts with one bond already parted, for which no saddle was located.", "r²SCAN+rVV10": 0.0}, {"member": "O₂", "note": "A path with no barrier was found. The rise from the adsorbed complex is unknown."}, {"member": "O₃", "note": "No saddle was found. Its own record lists a doubt. DFT also found a path with no barrier, whose end or products lie higher.", "r²SCAN+rVV10": 0.0}, {"member": "XeF₂", "note": "No saddle was found. Its own record lists a doubt. Its path starts with one bond already parted, for which no saddle was located.", "r²SCAN+rVV10": 0.0}], "agreement": {"margin": 0.03, "all methods but RPBE": {"on_each_member's_sign": {"agree": 2, "disagree": 0}, "on_each_pair's_order": {"agree": 1, "disagree": 0}}, "all methods": {"on_each_member's_sign": {"agree": 2, "disagree": 0}, "on_each_pair's_order": {"agree": 1, "disagree": 0}}, "rev-vdW-DF2 against r²SCAN+rVV10": {"on_each_member's_sign": {"agree": 2, "disagree": 0}, "on_each_pair's_order": {"agree": 1, "disagree": 0}, "mean_difference": -0.03, "mean_absolute_difference_as_percent_of_the_mean_size": 7.4, "mean_absolute_difference_in_changes_between_members_as_percent_of_their_mean_size": 28.6}, "RPBE against r²SCAN+rVV10": {"on_each_member's_sign": {"agree": 2, "disagree": 0}, "on_each_pair's_order": {"agree": 1, "disagree": 0}, "mean_difference": 0.4, "mean_absolute_difference_as_percent_of_the_mean_size": 98.8, "mean_absolute_difference_in_changes_between_members_as_percent_of_their_mean_size": 66.7}}}, {"quantity": "the saddle's energy from the gas, in eV", "methods_and_checks": ["Plane-wave PAW DFT on slabs in the DFT code, with no zero-point terms. A learned potential proposed the structures, r²SCAN+rVV10 converged them, and any other method is a single point on those. This sort of step hasn't been checked against measurements. Where 17 saddles from the same search were set against experiments, mostly for small molecules on silicon and metals, r²SCAN+rVV10's energy from the gas was off by 0.38 eV on average (70% of their mean size), and too low in 16. In a related check of 14 measured bonds of H, O, Cl and I atoms to metals, r²SCAN+rVV10 overbound by a mean 12% (28% in the four with a halogen), where RPBE erred by 5%. RPBE has no dispersion term, so can put a state that dispersion binds, as it does a large adsorbed molecule, far too high. The methods' agreement is therefore also counted without it."], "members": [{"member": "CCl₄", "note": "A path with no barrier was found. "}, {"member": "CH₃Cl", "note": "Its own record lists a doubt. Only the Cl meets the surface at the saddle. The CH₃ then lands on Ta77, and Ta70 takes no part.", "r²SCAN+rVV10": -0.31, "rev-vdW-DF2": -0.02, "RPBE": 0.77}, {"member": "CH₃F", "note": "Its own record lists a doubt.", "r²SCAN+rVV10": -0.04, "rev-vdW-DF2": 0.21, "RPBE": 0.84}, {"member": "ClF₃", "note": "A path with no barrier was found."}, {"member": "Cl₂", "note": "A path with no barrier was found."}, {"member": "O₂", "note": "A path with no barrier was found."}, {"member": "O₃", "note": "A path with no barrier was found."}, {"member": "XeF₂", "note": "A path with no barrier was found."}], "agreement": {"margin": 0.03, "all methods but RPBE": {"on_each_member's_sign": {"agree": 0, "disagree": 1, "too_close_to_tell": 1}, "on_each_pair's_order": {"agree": 1, "disagree": 0}}, "all methods": {"on_each_member's_sign": {"agree": 0, "disagree": 2}, "on_each_pair's_order": {"agree": 1, "disagree": 0}}, "rev-vdW-DF2 against r²SCAN+rVV10": {"on_each_member's_sign": {"agree": 0, "disagree": 1, "too_close_to_tell": 1}, "on_each_pair's_order": {"agree": 1, "disagree": 0}, "mean_difference": 0.27, "mean_absolute_difference_as_percent_of_the_mean_size": 154.3, "mean_absolute_difference_in_changes_between_members_as_percent_of_their_mean_size": 14.8}, "RPBE against r²SCAN+rVV10": {"on_each_member's_sign": {"agree": 0, "disagree": 2}, "on_each_pair's_order": {"agree": 1, "disagree": 0}, "mean_difference": 0.98, "mean_absolute_difference_as_percent_of_the_mean_size": 560.0, "mean_absolute_difference_in_changes_between_members_as_percent_of_their_mean_size": 74.1}}}, {"quantity": "the reaction energy, in eV", "methods_and_checks": ["Plane-wave PAW DFT on slabs in the DFT code, with no zero-point terms. A learned potential proposed the structures, r²SCAN+rVV10 converged them, and any other method is a single point on those. This sort of step hasn't been checked against measurements. Where 17 saddles from the same search were set against experiments, mostly for small molecules on silicon and metals, r²SCAN+rVV10's energy from the gas was off by 0.38 eV on average (70% of their mean size), and too low in 16. In a related check of 14 measured bonds of H, O, Cl and I atoms to metals, r²SCAN+rVV10 overbound by a mean 12% (28% in the four with a halogen), where RPBE erred by 5%. RPBE has no dispersion term, so can put a state that dispersion binds, as it does a large adsorbed molecule, far too high. The methods' agreement is therefore also counted without it. A member's note names its product. In a plain one just one of the gas's bonds has parted, no halogen has taken the site of one of the surface's anions, and no two of those have bonded. A product that has reacted further can lie far lower, and so doesn't compare with plain ones."], "members": [{"member": "CCl₄", "note": "Its own record lists a doubt. The value isn't for a plain product, since two of the gas's bonds have parted. A separate search gave no usable product with just one of the gas's bonds parted. Its path ends as CCl₃ (on 2 Ta) + Cl (on 1 Ta), where C97–Cl100 is stretched by over a fifth, where the CCl₃ is held only through its Cl, with no bond from its C to the surface. It's to the lowest product found, which has other fragments than the path's end. The path's own is -3.86 eV in r²SCAN+rVV10. The lowest product found in which two of the gas's bonds have parted is CCl₂ (on 3 Ta) + 2 Cl (each on 1 Ta). DFT also met a lower product, in which more of the gas's bonds have parted, for a reaction energy of -9.97 eV in r²SCAN+rVV10.", "r²SCAN+rVV10": -6.9, "rev-vdW-DF2": -6.11, "RPBE": -4.66}, {"member": "CH₃Cl", "note": "Its own record lists a doubt. Its path ends as CH₃ (on 1 Ta) + Cl (on 1 Ta). It's to the lowest product found, which is at another bond or site than the path. The path's own is -3.36 eV in r²SCAN+rVV10. The lowest product found with no other bond of the gas parted is another form of CH₃ (on 1 Ta) + Cl (on 1 Ta).", "r²SCAN+rVV10": -3.52, "rev-vdW-DF2": -3.07, "RPBE": -2.44}, {"member": "CH₃F", "note": "Its own record lists a doubt. Its path ends as CH₃ (on 1 Ta) + F (on 1 Ta). It's to the lowest product found, which is at another bond or site than the path. The path's own is -3.56 eV in r²SCAN+rVV10. The lowest product found with no other bond of the gas parted is another form of CH₃ (on 1 Ta) + F (on 1 Ta).", "r²SCAN+rVV10": -3.78, "rev-vdW-DF2": -3.35, "RPBE": -2.76}, {"member": "ClF₃", "note": "Its own record lists a doubt. The value isn't for a plain product, since three of the gas's bonds have parted. A separate search gave no usable product with just one of the gas's bonds parted. Its path ends as Cl (on 1 Ta) + 3 F (each on 1 Ta). It's to the lowest product found, which is at another bond or site than the path. The path's own is -15.65 eV in r²SCAN+rVV10. The lowest product found with the same fragments as the path's end is another form of Cl (on 1 Ta) + 3 F (each on 1 Ta).", "r²SCAN+rVV10": -15.99, "rev-vdW-DF2": -14.6, "RPBE": -13.81}, {"member": "Cl₂", "note": "Its own record lists a doubt. Its path ends as 2 Cl (each on 1 Ta). It's to the lowest product found, which is at another bond or site than the path. The path's own is -6.19 eV in r²SCAN+rVV10. The lowest product found is another form of 2 Cl (each on 1 Ta).", "r²SCAN+rVV10": -6.53, "rev-vdW-DF2": -5.87, "RPBE": -5.19}, {"member": "O₂", "note": "Its own record lists a doubt. Its path ends as 2 O (each on 1 Ta). It's to the lowest product found, which is at another bond or site than the path. The path's own is -8.49 eV in r²SCAN+rVV10. The lowest product found with the slab much as it was is another form of 2 O (each on 1 Ta). DFT also met a lower product, in which the slab has rebuilt, with its atoms moving by up to 1.3 Å, for a reaction energy of -10.36 eV in r²SCAN+rVV10.", "r²SCAN+rVV10": -8.77, "rev-vdW-DF2": -8.25, "RPBE": -7.87}, {"member": "O₃", "note": "Its own record lists a doubt. Its path ends as O (on 1 Ta) + O₂ (on 2 Ta). It's to the lowest product found, which is at another bond or site than the path. The path's own is -9.87 eV in r²SCAN+rVV10. The lowest product found with no other bond of the gas parted and the slab much as it was is another form of O (on 1 Ta) + O₂ (on 2 Ta). DFT also met a lower product, in which the slab has rebuilt, with its atoms moving by up to 1.3 Å, for a reaction energy of -11.05 eV in r²SCAN+rVV10.", "r²SCAN+rVV10": -10.27, "rev-vdW-DF2": -9.38, "RPBE": -8.62}, {"member": "XeF₂", "note": "Its own record lists a doubt. Its path ends as 2 F (each on 1 Ta) + Xe (near the surface, with no covalent bond to it). That has reacted further, for -8.87 eV in r²SCAN+rVV10, and the value is to the lowest product found that hasn't. The lowest product found with no other bond of the gas parted is F (on 1 Ta) + XeF (on 1 Ta by its Xe, 2.9 Å away, as an anion with a Bader charge of -0.6).", "r²SCAN+rVV10": -5.1, "rev-vdW-DF2": -4.57, "RPBE": -4.02}], "agreement": {"margin": 0.03, "all methods but RPBE": {"on_each_member's_sign": {"agree": 8, "disagree": 0}, "on_each_pair's_order": {"agree": 28, "disagree": 0}}, "all methods": {"on_each_member's_sign": {"agree": 8, "disagree": 0}, "on_each_pair's_order": {"agree": 27, "disagree": 1}}, "rev-vdW-DF2 against r²SCAN+rVV10": {"on_each_member's_sign": {"agree": 8, "disagree": 0}, "on_each_pair's_order": {"agree": 28, "disagree": 0}, "mean_difference": 0.707, "mean_absolute_difference_as_percent_of_the_mean_size": 9.3, "mean_absolute_difference_in_changes_between_members_as_percent_of_their_mean_size": 7.5}, "RPBE against r²SCAN+rVV10": {"on_each_member's_sign": {"agree": 8, "disagree": 0}, "on_each_pair's_order": {"agree": 27, "disagree": 1}, "mean_difference": 1.44, "mean_absolute_difference_as_percent_of_the_mean_size": 18.9, "mean_absolute_difference_in_changes_between_members_as_percent_of_their_mean_size": 13.1}}}, {"quantity": "the adsorption energy, in eV"}]}